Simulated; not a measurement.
{"formula": "Hf2Ru3Ga2", "space_group": "C2/m", "property": "Mössbauer parameters", "of": {"nucleus": "99Ru"}, "method": {"name": "r²SCAN", "program": "dft", "known_error": "In our tests its isomer shifts missed 11 measured ones by 0.06 mm/s on average, of a range of 1.9."}, "notes": ["The parameters are for atoms at rest. Velocities are for the γ ray of 89.4 keV. The coupling is eQVzz, for the excited level's tabulated quadrupole moment Q of +231 mb (Stone, IAEA, INDC(NDS)-0833, 2021). A site's number counts its element's sites in the structure's order.", "The isomer shift is against Ru metal, from the density at the nucleus by a straight line that is fitted to the measured shifts of 11 sites. Four of those are complex ions, which we calculated in salts of our own choice. We haven't compared this nucleus's calculated couplings with measured ones.", "Spin–orbit coupling is left out, which can move the gradients at and beside Hf. In our tests it moved some heavy elements' by next to nothing, and Bi's in Bi₂Se₃ by over half."], "values": {"sites": {"Ru1": {"isomer_shift_mm_per_s": -0.28, "quadrupole_coupling_mm_per_s": -0.33, "Vzz_1e21_V_per_m2": -4.23, "asymmetry": 0.4, "Vzz_axis": "at 14° to its shortest bond (to Ga)"}, "Ru2": {"isomer_shift_mm_per_s": -0.33, "quadrupole_coupling_mm_per_s": -0.33, "Vzz_1e21_V_per_m2": -4.27, "asymmetry": 0.41, "Vzz_axis": "at 34° to its shortest bond (to Ga)"}}, "mean_isomer_shift_mm_per_s": -0.32}, "structure": {"cell": {"a": 7.83, "b": 4.491, "c": 7.413, "beta": 120.28}, "sites": [["Hf", "4i", 0.2547, 0, 0.8389], ["Ru", "2a", 0, 0, 0], ["Ru", "4i", 0.4678, 0, 0.278], ["Ga", "4i", 0.1912, 0, 0.3916]], "relaxed_in": "r²SCAN", "starting_structure": "a calculated one from the Alexandria database"}, "ground_state": {"method": "r²SCAN", "program": "dft", "energy_above_hull_meV_per_atom": 89, "magnetic_order": "none"}, "notes_on_the_results": {"notes": ["By Löwdin's projections, Ru1's d orbitals hold 7.41 electrons, and dxy + dx²−y² − (dxz + dyz)/2 − dz² is +0.02, with z along the axis of Vzz; Ru2's d orbitals hold 7.48 electrons, and dxy + dx²−y² − (dxz + dyz)/2 − dz² is −0.02, with z along the axis of Vzz. These counts move charge from anions to cations, so they compare only between sites with like neighbours, and to about 0.03 electron. A positive imbalance makes Vzz more positive, but uneven p orbitals, which aren't counted, often outweigh it."]}, "run_times": {"this_property": ["r²SCAN single point with electric field gradients, 2 runs (7 atoms): 26 s (1,728 k-points) and 35 s (3,564 k-points) on 16 vCPUs (Intel Xeon).", "r²SCAN single point (7 atoms, 768 k-points): 64 s on 4 vCPUs (Intel Xeon).", "Together these used 21 vCPU-minutes."]}}